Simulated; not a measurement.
{"property": "binding of a point defect to a dislocation", "host": "AlSb", "host_structure": "zinc-blende", "dislocation": "30° Shockley partial", "burgers_vector": "1/6⟨112⟩, 2.52 Å long", "line": "⟨110⟩", "glide_plane": "{111}", "core": "Al core", "form": "glide set, with its core atoms paired along the line", "defect": "Al in place of Sb", "series": ["Substitutes for Sb, and its vacancy, at the 30° Shockley partial (Al core) in AlSb, by defect", "Al in place of Sb at the dislocations of AlSb, by dislocation"], "definition": "The defect's energy in the perfect crystal less that at its best place found at the core, each over the same cell without it, so that a positive value means attraction. The defect is defined by the atoms added and removed, and may take any shape. The main value has the Fermi level at the middle of each method's own gap, and on each side the charge that HSE06 makes stable there, among those found. The cores' own bands keep their filling.", "cell": "A periodic cell of 576 atoms, 17.5 Å long along the line, has two straight dislocations of opposite sign, joined by a ribbon of intrinsic stacking fault. Each lies 21 Å from the nearest other, and the cell was strained to cancel its mean stress, except along the line. The two cores are chemically unlike, and can carry opposite charges, which shifts each one's electrostatic potential. One dislocation takes the defect.", "method": "Plane-wave PAW DFT in our DFT code, at 0 K, with no vibrations or spin–orbit coupling. Every run has a cutoff of 330 eV (the middle of its fade, and below the program's default for many elements), with our DFT code's larger frozen core for Sb, and Gaussian smearing of 0.01 eV. r²SCAN relaxed the structures, at its own lattice. The values in HSE06 and a dielectric-dependent r²SCAN hybrid (9.7% exact exchange, which is 1/ε∞ in r²SCAN) are single points on those. Each supercell's energy follows our DFT code's search for lower electronic states, magnetic ones included. The reference is a perfect supercell of 576 atoms with the same length along the line. Forces are under 0.02 eV/Å, at the k-point (¼, ¼, ¼). Charged cells have Kumagai and Oba's correction, with r²SCAN's static permittivity (a mean of 11.6), and the two cells are aligned by the potential at the atoms farthest from the cores. A charge counts only where our own test finds its carriers bound to the defect, and not spread through the cell or along a core. A carrier that only a hybrid's own relaxation would trap is missed.", "search": "At the core the learned potential PET-MAD made 68 relaxations, from unlike sites and from random leaps. At each charge of the main search another learned potential relaxed 48 starts. DFT relaxed 31 structures: the lowest of those and some sites picked for their strain or bonding, and at other charges its own lowest and some with a bond opened. The perfect crystal was searched likewise, with 14 in DFT.", "known_errors": "This kind of calculation missed its small check against measurements. In Si, r²SCAN binds neutral O 44% and neutral B 90% more strongly than measured, and neutral Au 53% more weakly, though measurements average over sites. A weaker check of sites, mostly against images of nitride alloys, passed with 9 of 10: in eight cases in GaN, AlN and diamond (four from one experiment) r²SCAN puts the solute on the observed side of the core, as its size alone would, and in GaN it picks the dislocation that gathers more Al, but not the one that gathers more Mg. Binding energies in other hosts, and the charge levels, are unchecked. In 15 repeats, a cell with 1.8 times the atoms changed r²SCAN's binding by 0.025 eV (3%) on average, and by up to 0.08 eV (20%) for a charged dopant in GaAs. In 5, a longer line changed it by 0.016 eV (1%) on average. In 29 random cases, two searches from different seeds, one twice as wide and neither with exchanges of atoms, gave main values within 0.05 eV in 25. For a vacancy and an interstitial in SiC they differed by 0.6 and 0.7 eV (19 and 66%). In 6 cases the energy at some charge differed by over 0.1 eV, so the other charges and the levels are less sure. On 67 bindings in 14 semiconductors, r²SCAN in VASP differed by 0.024 eV (2%) on average, and at most by 0.18 eV (43%), for Cu in InP. That leaves out five in which VASP ended in another spin state, and those in which it gave no value. In 58 tests of r²SCAN, PBEsol and RPBE on small cells, these settings gave forces within 0.5% of those at 600 eV with the default cores.", "charge": {"at_the_core": 0, "in_the_perfect_crystal": -2}, "binding_energy_eV": {"r²SCAN": 0.39, "HSE06": 0.46, "dielectric-dependent r²SCAN hybrid": 0.42}, "by_charge": {"+2": {"r²SCAN at the core": "4 Al at 2.52–2.81 Å, 0.0 μB, but not stable while the clean core is neutral, so the core itself may hold these carriers", "r²SCAN in the perfect crystal": "leaves holes in a band"}, "+1": {"r²SCAN at the core": "4 Al at 2.53–2.82 Å, 1.0 μB, but not stable while the clean core is neutral, so the core itself may hold these carriers", "r²SCAN in the perfect crystal": "4 Al at 2.67–2.69 Å, 3.0 μB"}, "0": {"r²SCAN at the core": "5 Al at 2.51–3.11 Å, 0.0 μB", "r²SCAN in the perfect crystal": "4 Al at 2.62–2.64 Å, 2.0 μB", "binding_eV": {"r²SCAN": 0.92, "HSE06": 1.02}}, "−1": {"r²SCAN at the core": "4 Al at 2.59–2.66 Å, 1.0 μB", "r²SCAN in the perfect crystal": "4 Al at 2.53–2.62 Å, 1.0 μB"}, "−2": {"r²SCAN at the core": "4 Al at 2.50–2.59 Å, 0.0 μB", "r²SCAN in the perfect crystal": "4 Al at 2.51 Å, 0.0 μB"}}, "charge_levels": {"about": "Transitions between the charges that count, in eV above the perfect crystal's valence edge, so with no shallow, hydrogen-like ones. HSE06 has only the charges that r²SCAN makes stable, or nearly so, in or near its gap, at the core or in the crystal. The core's are given only within the window in which the clean core stays neutral, as judged by the clean array's bands and by opening a bond to trap two carriers.", "r²SCAN": {"crystal's_gap": 1.52, "in_the_perfect_crystal": {"+1/0": 0.04, "0/−1": 0.32, "−1/−2": 0.66}, "window": [0.14, 1.0], "at_the_core": {"0/−2": 0.92}, "binding_eV_with_the_Fermi_level_at_the_window's_ends": [0.92, 0.06]}, "HSE06": {"crystal's_gap": 1.79, "in_the_perfect_crystal": {"+1/0": 0.16, "0/−1": 0.45, "−1/−2": 0.78}, "window": [1.35], "at_the_core": {"0/−2": 1.09}, "binding_eV_with_the_Fermi_level_at_the_window's_ends": [1.02, 0.07]}}, "by_place": {"about": "r²SCAN's binding at each unlike place that it relaxed, with the charge 0 there and in the perfect crystal.", "columns": ["x from the core's middle (Å)", "y", "the clean site's volume (% over the crystal's)", "nearest atoms", "binding (eV)"], "rows": [[2.3, -0.7, 0.7, "5 Al at 2.51–3.11 Å, with 0 μB, for 2 in the crystal", 0.92], [-2.1, -0.7, -0.1, "5 Al at 2.51–3.10 Å, with 0 μB, for 2 in the crystal", 0.83], [2.3, -0.6, 9.5, "4 Al at 2.59–2.77 Å, with 0 μB, for 2 in the crystal", 0.74], [-0.4, -3.7, 3.7, "4 Al at 2.59–2.84 Å, with 0 μB, for 2 in the crystal", 0.35], [-1.0, 6.8, -2.4, "4 Al at 2.52–2.69 Å, with 0 μB, for 2 in the crystal", 0.17], [9.6, -11.3, 0.0, "4 Al at 2.55–2.69 Å", 0.03, "between the dislocations"], [-0.2, -4.3, 3.7, "3 Al at 2.51–2.55 Å, with 0 μB, for 2 in the crystal", -0.01]]}, "structures_in_r²SCAN": {"about": "Of the main states. Atoms are given in Å from the guest, with z along the line, and at the core y normal to {111}. The crystal's nearest neighbours are 2.68 Å apart. A Löwdin charge depends on its basis, and suits only a comparison of the two places.", "clean_core": {"period_ang": 8.74, "in_8.74_ang_of_line": {"rings_of_3_4_5_or_7_atoms": {"5": 3}, "atoms_without_their_four_usual_neighbours": {"Al bonded to 1 Al and 3 Sb": 2}}, "shortest_and_longest_bonds_ang": {"Al–Sb": [2.63, 2.77], "Al–Al": [2.62, 2.62]}, "least_and_greatest_bond_angle_deg": [86, 129]}, "at_the_core": {"ang_from_the_core's_middle": 2.4, "side": "away from the extra half-plane (stretched)", "clean_site's_Voronoi_volume_percent_over_the_crystal's": 0.7, "clean_site's_neighbours": {"Al": 4}, "nearest_atoms": "5 Al at 2.51–3.11 Å", "ang_off_its_site": 0.56, "host_atoms_that_moved_over_0.3_bonds": 0, "Lowdin_charge_e": -0.24, "moment_added_to_the_cell_muB": 0.0, "atoms": ["Al 0.00 0.00 0.00", "Al -2.05 1.23 0.75", "Al 1.48 0.97 -1.81", "Al -0.32 -2.54 -0.05", "Al 0.87 1.09 2.45", "Al -1.81 1.09 -2.28", "Sb 0.05 0.06 -3.94", "Sb 0.96 -3.45 2.18", "Sb 1.59 3.66 -1.45", "Sb 1.03 -3.56 -2.15", "Sb 3.50 0.11 2.49", "Sb 3.93 0.02 -1.86", "Sb -2.85 -3.49 -0.38", "Sb -2.17 3.84 1.04", "Sb -4.35 0.09 1.47", "Al 0.35 4.64 0.76", "Sb -0.15 0.14 4.80"]}, "in_the_perfect_crystal": {"nearest_atoms": "4 Al at 2.51 Å", "ang_off_its_site": 0.0, "host_atoms_that_moved_over_0.3_bonds": 0, "Lowdin_charge_e": -0.38, "moment_added_to_the_cell_muB": 0.0, "charge_correction_eV": 0.22, "atoms": ["Al 0.00 0.00 0.00", "Al -1.18 0.84 -2.05", "Al -1.18 0.84 2.05", "Al 2.37 0.84 0.00", "Al 0.00 -2.51 0.00", "Sb -0.02 0.01 4.35", "Sb -0.02 0.01 -4.35", "Sb 2.54 3.54 0.00", "Sb 3.78 0.01 -2.16", "Sb -1.27 3.54 2.20", "Sb -2.49 -3.57 0.00", "Sb -1.27 3.54 -2.20", "Sb 3.79 0.01 2.16", "Sb 1.25 -3.57 2.16", "Sb 1.25 -3.58 -2.16", "Sb -3.76 0.02 -2.20", "Sb -3.76 0.02 2.20"]}}, "run_times": ["r²SCAN relaxation of the host alone in the dipole's cell, with a search for lower electronic states, in our DFT code (576 atoms): 37 s on one H100.", "a search of a defect's sites and shapes, with the learned potential PET-MAD, 2 runs (576 atoms): 221 to 267 s each on 16 vCPUs (AMD EPYC).", "r²SCAN relaxation of the defect in the dipole's cell, with a search for lower electronic states, in our DFT code, 31 runs (576 atoms): 34 to 386 s each on one H100.", "relaxations with a learned potential, and not DFT, 10 runs (576 atoms): 3 to 9 s each on one shared H100.", "r²SCAN relaxation of the host after the guest has left, in the dipole's cell, with a search for lower electronic states, in our DFT code, 3 runs (576 atoms): 37 to 38 s each on one H100.", "HSE06 single point of the defect in the dipole's cell, with a search for lower electronic states, in our DFT code, 5 runs (576 atoms): 64 to 185 s each on one H100.", "HSE06 single point of the host alone in the dipole's cell, with a search for lower electronic states, in our DFT code (576 atoms): 66 s on one H100.", "r²SCAN relaxation of carriers that the clean core traps, in the dipole's cell, with a search for lower electronic states, in our DFT code, 2 runs (576 atoms): 34 to 206 s each on one H100.", "HSE06 single point of carriers that the clean core traps, in the dipole's cell, with a search for lower electronic states, in our DFT code (576 atoms): 61 s on one H100.", "dielectric-dependent r²SCAN hybrid single point of the defect in the dipole's cell, with a search for lower electronic states, in our DFT code (576 atoms): 91 s on one H100.", "dielectric-dependent r²SCAN hybrid single point of the host alone in the dipole's cell, with a search for lower electronic states, in our DFT code (576 atoms): 89 s on one H100.", "r²SCAN relaxation of the host alone in the perfect supercell, with a search for lower electronic states, in our DFT code (576 atoms): 31 s on one H100.", "r²SCAN relaxation of the defect in the perfect supercell, with a search for lower electronic states, in our DFT code, 14 runs (576 atoms): 35 to 421 s each on one H100.", "HSE06 single point of the defect in the perfect supercell, with a search for lower electronic states, in our DFT code, 4 runs (576 atoms): 64 to 164 s each on one H100.", "HSE06 single point of the host alone in the perfect supercell, with a search for lower electronic states, in our DFT code (576 atoms): 67 s on one H100.", "dielectric-dependent r²SCAN hybrid single point of the defect in the perfect supercell, with a search for lower electronic states, in our DFT code (576 atoms): 91 s on one H100.", "dielectric-dependent r²SCAN hybrid single point of the host alone in the perfect supercell, with a search for lower electronic states, in our DFT code (576 atoms): 93 s on one H100."]}